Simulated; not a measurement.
{"series": "Ions by the loss of Cl from AsClBrₙ, in the gas", "what_changes": "the number of Br ligands, n", "about": "These values are gathered from the members' own records, and the series may have further members that aren't given here. A pair of members is compared in the methods that have both. The methods disagree on it if two put it in opposite orders, each by more than any stated margin, and it's otherwise too close to tell if one is within that margin. Signs are counted likewise. A percentage is null where the mean size is within the margin. Agreement between methods doesn't show that they're right.", "quantities": [{"quantity": "the threshold at 0 K of dissociative attachment, with the electron on what is lost, in eV", "methods_and_checks": ["A threshold is the least energy that an electron has to bring for the parts at rest, with no barrier or resonance calculated, and a negative one means that the step gives out energy. Single points in PySCF, in a triple-zeta basis with diffuse functions (quadruple zeta for CCSD(T)), on ωB97X-D3(BJ) structures, with a shared spin–orbit shift and, unless the value is vertical, zero-point energy. A member may never have been made. Each ion has the lowest form that any start reached. Other isomers weren't searched for, and may lie lower. Thresholds of attachment aren't checked against measurements."], "members": [{"member": "e⁻ + AsCl → As + Cl⁻", "ωB97M-V": -0.41, "PBE0-D3(BJ)": -0.29, "r²SCAN-D4": -0.28, "B2GP-PLYP-D3(BJ)": -0.43, "CCSD(T)": -0.55}, {"member": "e⁻ + AsClBr → AsBr + Cl⁻", "ωB97M-V": -0.44, "PBE0-D3(BJ)": -0.34, "r²SCAN-D4": -0.36, "B2GP-PLYP-D3(BJ)": -0.43, "CCSD(T)": -0.49}, {"member": "e⁻ + AsClBr2 → AsBr2 + Cl⁻", "ωB97M-V": -0.5, "PBE0-D3(BJ)": -0.42, "r²SCAN-D4": -0.46, "B2GP-PLYP-D3(BJ)": -0.46, "CCSD(T)": -0.47}], "agreement": {"margin": 0.05, "all methods": {"on_each_member's_sign": {"agree": 3, "disagree": 0}, "on_each_pair's_order": {"agree": 0, "disagree": 2, "too_close_to_tell": 1}}, "PBE0-D3(BJ) against ωB97M-V": {"on_each_member's_sign": {"agree": 3, "disagree": 0}, "on_each_pair's_order": {"agree": 2, "disagree": 0, "too_close_to_tell": 1}, "mean_difference": 0.1, "mean_absolute_difference_as_percent_of_the_mean_size": 22.2, "mean_absolute_difference_in_changes_between_members_as_percent_of_their_mean_size": 44.4}, "r²SCAN-D4 against ωB97M-V": {"on_each_member's_sign": {"agree": 3, "disagree": 0}, "on_each_pair's_order": {"agree": 2, "disagree": 0, "too_close_to_tell": 1}, "mean_difference": 0.0833, "mean_absolute_difference_as_percent_of_the_mean_size": 18.5, "mean_absolute_difference_in_changes_between_members_as_percent_of_their_mean_size": 100.0}, "B2GP-PLYP-D3(BJ) against ωB97M-V": {"on_each_member's_sign": {"agree": 3, "disagree": 0}, "on_each_pair's_order": {"agree": 0, "disagree": 0, "too_close_to_tell": 3}, "mean_difference": 0.01, "mean_absolute_difference_as_percent_of_the_mean_size": 5.2, "mean_absolute_difference_in_changes_between_members_as_percent_of_their_mean_size": 66.7}, "CCSD(T) against ωB97M-V": {"on_each_member's_sign": {"agree": 3, "disagree": 0}, "on_each_pair's_order": {"agree": 0, "disagree": 1, "too_close_to_tell": 2}, "mean_difference": -0.0533, "mean_absolute_difference_as_percent_of_the_mean_size": 16.3, "mean_absolute_difference_in_changes_between_members_as_percent_of_their_mean_size": 188.9}}}, {"quantity": "the threshold at 0 K of dissociative ionisation, in eV", "methods_and_checks": ["A threshold is the least energy that an electron has to bring for the parts at rest, with no barrier or resonance calculated, and a negative one means that the step gives out energy. Single points in PySCF, in a triple-zeta basis with diffuse functions (quadruple zeta for CCSD(T)), on ωB97X-D3(BJ) structures, with a shared spin–orbit shift and, unless the value is vertical, zero-point energy. A member may never have been made. Each ion has the lowest form that any start reached. Other isomers weren't searched for, and may lie lower. The check that follows covers only the members that are marked as within it. On 16 measured thresholds of dissociative ionisation (of halomethanes, three hydrides and three carbonyls), ωB97M-V is off by a mean of 0.25 eV (2.1%), which passes the limit of 3% that was set beforehand, as do its trends."], "members": [{"member": "e⁻ + AsCl → As⁺ + Cl + 2 e⁻", "note": "One determinant may give only part of the spin–orbit lowering of the free As⁺, so thresholds that produce it may be too high.", "ωB97M-V": 12.79, "PBE0-D3(BJ)": 13.05, "r²SCAN-D4": 13.26, "B2GP-PLYP-D3(BJ)": 12.76, "CCSD(T)": 12.77}, {"member": "e⁻ + AsClBr → AsBr⁺ + Cl + 2 e⁻", "ωB97M-V": 11.84, "PBE0-D3(BJ)": 11.96, "r²SCAN-D4": 12.03, "B2GP-PLYP-D3(BJ)": 11.77, "CCSD(T)": 11.77}, {"member": "e⁻ + AsClBr2 → AsBr2⁺ + Cl + 2 e⁻", "ωB97M-V": 11.5, "PBE0-D3(BJ)": 11.51, "r²SCAN-D4": 11.51, "B2GP-PLYP-D3(BJ)": 11.4, "CCSD(T)": 11.43}], "agreement": {"margin": 0.05, "all methods": {"on_each_member's_sign": {"agree": 3, "disagree": 0}, "on_each_pair's_order": {"agree": 3, "disagree": 0}}, "PBE0-D3(BJ) against ωB97M-V": {"on_each_member's_sign": {"agree": 3, "disagree": 0}, "on_each_pair's_order": {"agree": 3, "disagree": 0}, "mean_difference": 0.13, "mean_absolute_difference_as_percent_of_the_mean_size": 1.1, "mean_absolute_difference_in_changes_between_members_as_percent_of_their_mean_size": 19.4}, "r²SCAN-D4 against ωB97M-V": {"on_each_member's_sign": {"agree": 3, "disagree": 0}, "on_each_pair's_order": {"agree": 3, "disagree": 0}, "mean_difference": 0.223, "mean_absolute_difference_as_percent_of_the_mean_size": 1.9, "mean_absolute_difference_in_changes_between_members_as_percent_of_their_mean_size": 35.7}, "B2GP-PLYP-D3(BJ) against ωB97M-V": {"on_each_member's_sign": {"agree": 3, "disagree": 0}, "on_each_pair's_order": {"agree": 3, "disagree": 0}, "mean_difference": -0.0667, "mean_absolute_difference_as_percent_of_the_mean_size": 0.6, "mean_absolute_difference_in_changes_between_members_as_percent_of_their_mean_size": 5.4}, "CCSD(T) against ωB97M-V": {"on_each_member's_sign": {"agree": 3, "disagree": 0}, "on_each_pair's_order": {"agree": 3, "disagree": 0}, "mean_difference": -0.0533, "mean_absolute_difference_as_percent_of_the_mean_size": 0.4, "mean_absolute_difference_in_changes_between_members_as_percent_of_their_mean_size": 3.9}}}, {"quantity": "the threshold at 0 K of dissociative attachment, with the electron on what remains, in eV", "methods_and_checks": ["A threshold is the least energy that an electron has to bring for the parts at rest, with no barrier or resonance calculated, and a negative one means that the step gives out energy. Single points in PySCF, in a triple-zeta basis with diffuse functions (quadruple zeta for CCSD(T)), on ωB97X-D3(BJ) structures, with a shared spin–orbit shift and, unless the value is vertical, zero-point energy. A member may never have been made. Each ion has the lowest form that any start reached. Other isomers weren't searched for, and may lie lower. Thresholds of attachment aren't checked against measurements."], "members": [{"member": "e⁻ + AsCl → As⁻ + Cl", "ωB97M-V": 2.38, "PBE0-D3(BJ)": 2.44, "r²SCAN-D4": 2.44, "B2GP-PLYP-D3(BJ)": 2.37, "CCSD(T)": 2.26}, {"member": "e⁻ + AsClBr → AsBr⁻ + Cl", "ωB97M-V": 1.74, "PBE0-D3(BJ)": 1.85, "r²SCAN-D4": 1.9, "B2GP-PLYP-D3(BJ)": 1.76, "CCSD(T)": 1.65}, {"member": "e⁻ + AsClBr2 → AsBr2⁻ + Cl", "note": "The methods disagree on the spin of AsBr2⁻: the triplet is lower in PBE0-D3(BJ) and r²SCAN-D4, by up to 0.12 eV. The relaxed AsBr2⁻ is taken as the singlet in every method.", "ωB97M-V": 1.18, "PBE0-D3(BJ)": 1.31, "r²SCAN-D4": 1.37, "B2GP-PLYP-D3(BJ)": 1.21, "CCSD(T)": 1.11}], "agreement": {"margin": 0.05, "all methods": {"on_each_member's_sign": {"agree": 3, "disagree": 0}, "on_each_pair's_order": {"agree": 3, "disagree": 0}}, "PBE0-D3(BJ) against ωB97M-V": {"on_each_member's_sign": {"agree": 3, "disagree": 0}, "on_each_pair's_order": {"agree": 3, "disagree": 0}, "mean_difference": 0.1, "mean_absolute_difference_as_percent_of_the_mean_size": 5.7, "mean_absolute_difference_in_changes_between_members_as_percent_of_their_mean_size": 5.8}, "r²SCAN-D4 against ωB97M-V": {"on_each_member's_sign": {"agree": 3, "disagree": 0}, "on_each_pair's_order": {"agree": 3, "disagree": 0}, "mean_difference": 0.137, "mean_absolute_difference_as_percent_of_the_mean_size": 7.7, "mean_absolute_difference_in_changes_between_members_as_percent_of_their_mean_size": 10.8}, "B2GP-PLYP-D3(BJ) against ωB97M-V": {"on_each_member's_sign": {"agree": 3, "disagree": 0}, "on_each_pair's_order": {"agree": 3, "disagree": 0}, "mean_difference": 0.0133, "mean_absolute_difference_as_percent_of_the_mean_size": 1.1, "mean_absolute_difference_in_changes_between_members_as_percent_of_their_mean_size": 3.3}, "CCSD(T) against ωB97M-V": {"on_each_member's_sign": {"agree": 3, "disagree": 0}, "on_each_pair's_order": {"agree": 3, "disagree": 0}, "mean_difference": -0.0933, "mean_absolute_difference_as_percent_of_the_mean_size": 5.3, "mean_absolute_difference_in_changes_between_members_as_percent_of_their_mean_size": 4.2}}}]}